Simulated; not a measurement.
{"formula": "Ca3Mg2Zn7", "space_group": "R-3m", "property": "plasma frequency and Fermi velocity", "method": {"name": "r²SCAN", "program": "The DFT code and BoltzTraP2 26.3.1", "known_error": "In our tests on 28 metals, its plasma frequencies missed the measured ones by 13% in the median and were mostly too high, most of all in the magnets Fe and FeSn, at 1.7 and 2.6 times the measured."}, "notes": ["BoltzTraP2 interpolated the bands from 1794 irreducible k-points. The sums over the Fermi surface are at 300 K, without spin–orbit coupling. The plasma frequency is Drude's, unscreened. All electrons are taken to have one mean free path λ, which isn't calculated. Correlations that make electrons heavier are left out."], "structure": {"cell": {"a": 5.577, "c": 26.305}, "sites": [["Ca", "3a", 0, 0, 0], ["Ca", "6c", 0, 0, 0.1407], ["Mg", "6c", 0, 0, 0.3336], ["Zn", "3b", 0, 0, 0.5], ["Zn", "18h", 0.1645, 0.8355, 0.2473]], "relaxed_in": "r²SCAN", "starting_structure": "a calculated one from the Alexandria database"}, "values": {"plasma_frequency_eV": 5.3, "rms_fermi_velocity_1e5_m_per_s": 7.09, "resistivity_times_mean_free_path_1e-16_ohm_m2": 13.1, "lowest_plasma_frequency_eV": 5.14, "highest_plasma_frequency_eV": 5.38, "resistivity_times_mean_free_path_along_best_axis_1e-16_ohm_m2": 13.1, "resistivity_times_mean_free_path_along_worst_axis_1e-16_ohm_m2": 13.3}, "ground_state": {"method": "r²SCAN", "program": "dft", "energy_above_hull_meV_per_atom": 24, "magnetic_order": "none"}, "notes_on_the_results": {"notes": ["The plasma frequency is 5.38 eV in the ab plane and 5.14 along c, with a root mean square of 5.30. On their own k-mesh, these sums have 0.42 states per eV and atom at the Fermi level.", "The resistivity times λ is 13.1 × 10⁻¹⁶ Ω m² in the ab plane and 13.3 along c, with a harmonic mean of 13.1."]}, "run_times": {"this_property": ["r²SCAN single point with band energies (12 atoms, 196 k-points, bands at 42 k-points): 16 s on 4 vCPUs (AMD EPYC).", "r²SCAN single point with band energies, 8 runs (12 atoms, 196 k-points): from 11 s (bands at 98 k-points) to 63 s (bands at 1,794 k-points) on 16 vCPUs (AMD EPYC), summing to 3.8 min.", "BoltzTraP2, band interpolation and Boltzmann transport, 5 runs (12 atoms, 7 bands): from 8 s (42 irreducible k-points) to 27 s (1,794 irreducible k-points) on 4 vCPUs (Intel Xeon), summing to 64 s.", "Together these used 66 vCPU-minutes."]}}